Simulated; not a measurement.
{"material": "amorphous SiO₂/largely crystalline HfO₂ with an oxide layer of 75% Ge and 25% Mg", "family": "dipole layers between amorphous silica and largely crystalline hafnia", "design": {"dopant": "Mg", "codopant": "Ge", "share": 75}, "added_cations_1e14_per_cm2": {"Ge": 5.44, "Mg": 1.81}, "method": "Learned potentials made this structure. NEP89 quenched the two films, and PET-MAD relaxed them, and then, with every mass set to 25 u, melted the middle of the stack at 5000 K, held it at 3200 K for 4.5 ps, cooled it to 1400 K in 9 ps and then to 100 K, and relaxed it. r²SCAN at 500 eV (PAW, Γ point, dipole correction) then relaxed it for up to 12 steps, towards 0.12 eV/Å. Atoms tagged 0 stayed where the potentials put them, and those tagged 2 moved as one body. The undoped stacks' and crystalline oxides' values were calculated beforehand in the DFT code, with the same PAW files. A threshold shift is the vacuum step of a blank, which is the same stack with a layer of HfO₂, less this stack's.", "check_against_measurements": "This method missed its check: for six elements, differences between mean shifts were 0.32 V off, where 0.25 was allowed and predicting no change gives 0.44. That supports a large change's direction, and not its size. The other quantities are unchecked. No measured shift was compared for Ge.", "limits": "There is no silicon channel, gate metal or fixed charge, and the layer was put at the interface by hand. The potentials have no explicit long-range electrostatics. PET-MAD's energies favour large dipoles more than r²SCAN's do, so it probably exaggerates differences between layers. The slab's free faces can set its gap. The melt's height is fixed by an assumed volume for each oxide, which the added thickness mostly repeats.", "note": "This is one small glass. Its step scatters from glass to glass by 0.6 to 1.2 V, depending on the layer, so only the mean of many is a prediction. A state's shares are as the DFT code divides it among the atoms, and another division would give other shares.", "zero_of_the_shifts": "The blank only adds HfO₂ to HfO₂, which should shift nothing, yet its vacuum step lies 0.26 ± 0.05 V from that of the stack with no layer, for an unknown cause. So the zero of these shifts is unsure by about that much, and those from the blank were mostly more negative than the measured ones. This layer's mean shift is negative from the blank and positive from the stack with no layer, so the calculation doesn't show which way it moves a threshold.", "threshold_shift_of_all_cells_V": {"mean": -0.193, "standard_error": 0.07, "cells": 127, "mean_from_the_stack_with_no_layer": 0.063}, "r2SCAN": {"vacuum_step_hafnia_less_silica_eV": -2.482, "slab_gap_eV": 3.416, "highest_filled_state_shares": {"Si": 0.0, "O": 0.95, "Hf": 0.0, "Ge": 0.03, "Mg": 0.01}, "lowest_empty_state_shares": {"Si": 0.0, "O": 0.43, "Hf": 0.48, "Ge": 0.09, "Mg": 0.0}, "threshold_shift_V": 0.877, "largest_force_left_eV_per_angstrom": 0.068, "dopants": {"Ge": {"effective_coordination_number": 4.32, "oxygen_bond_angstrom": 1.794, "share_of_its_oxygens_on_Si": 0.08, "share_of_its_oxygens_on_Hf": 0.75}, "Mg": {"effective_coordination_number": 3.91, "oxygen_bond_angstrom": 1.982, "share_of_its_oxygens_on_Si": 0.38, "share_of_its_oxygens_on_Hf": 0.75}}, "Si_O_Si_bridges": 42, "oxygens_on_one_Si": 12, "O_O_bonds": 0}, "structure_from_the_learned_potentials": {"cell_angstrom": [10.5, 10.5, 29.0], "elements": "Si Si O O Si O O Si O Si Si Si O O O O Si Si O O O O Si O O O O O Si O Si O O O O O Si O Si O Si O O O O O O O O O Si O Si Si Si Si O Si O O O O O Si Si O O O O O O Si O Hf O Hf O O O O O O O O O Hf O Hf Hf O O O O O O Hf Hf O Hf Hf O O O O O O Hf Hf O Hf Hf Hf O O Hf O Hf O O Hf O Hf O O Hf Hf O Hf O O O O O O Hf O O O O Hf O Hf O O O Ge Ge Mg O O O Mg O Ge O O O O Ge O Ge O O O O Ge", "tags": "0110000100011010001011010101101001010110101110000001011100011110110101012221211111212112122112121111211222211121222122222222121122211122112211111111111111111111111111", "positions_angstrom": [[4.136, 7.156, 6.378], [6.101, 10.401, 12.916], [7.936, 2.431, 11.021], [8.192, 3.64, 8.696], [0.783, 10.255, 6.03], [3.46, 0.611, 9.062], [5.888, 6.121, 8.597], [4.178, 5.504, 12.538], [10.328, 5.417, 7.975], [1.398, 2.364, 6.524], [1.23, 7.497, 5.949], [6.573, 7.537, 12.739], [9.291, 9.38, 15.321], [1.045, 3.868, 6.1], [2.87, 2.742, 10.322], [9.166, 0.664, 8.895], [3.33, 0.616, 7.455], [4.938, 7.411, 8.993], [4.053, 4.491, 13.782], [4.761, 0.127, 6.915], [6.112, 2.962, 12.751], [7.583, 7.336, 11.468], [5.347, 4.935, 7.574], [2.809, 0.566, 11.902], [4.253, 4.158, 8.484], [5.622, 8.869, 12.675], [7.31, 9.97, 7.131], [1.536, 6.457, 9.787], [8.593, 9.148, 13.864], [4.71, 5.647, 6.259], [8.721, 3.56, 10.197], [0.608, 2.029, 7.904], [0.932, 1.259, 5.394], [1.042, 0.694, 10.168], [3.703, 7.352, 7.937], [4.364, 4.751, 11.11], [5.804, 9.42, 7.199], [5.522, 2.685, 10.1], [8.952, 6.531, 11.09], [8.168, 1.87, 6.75], [10.461, 1.574, 9.302], [9.794, 10.191, 6.626], [4.692, 9.167, 18.414], [6.074, 0.63, 11.482], [2.85, 6.419, 12.28], [0.265, 6.257, 5.506], [1.03, 7.616, 7.578], [5.348, 8.243, 6.131], [2.071, 10.156, 7.048], [5.714, 8.797, 8.703], [7.937, 3.423, 7.123], [10.212, 2.928, 10.14], [8.584, 0.428, 7.373], [2.656, 1.131, 10.395], [4.209, 3.614, 10.002], [2.522, 7.211, 10.869], [6.418, 3.913, 6.946], [10.377, 4.962, 6.413], [2.784, 7.264, 5.521], [4.101, 7.432, 10.369], [10.066, 6.291, 12.256], [8.493, 5.029, 10.741], [5.142, 0.727, 13.942], [0.256, 6.779, 8.744], [6.394, 2.208, 11.363], [7.628, 10.365, 13.425], [2.973, 2.084, 6.825], [9.559, 7.26, 9.729], [0.846, 8.879, 5.179], [1.295, 4.447, 13.802], [8.918, 4.305, 6.168], [4.985, 9.204, 16.748], [3.588, 0.318, 23.757], [10.207, 7.316, 22.294], [6.074, 2.067, 21.994], [8.707, 5.758, 19.652], [6.071, 5.566, 22.001], [4.508, 7.148, 20.114], [9.92, 5.678, 18.044], [8.494, 0.223, 18.006], [1.784, 3.945, 16.656], [5.559, 6.313, 12.877], [0.822, 9.064, 22.001], [1.668, 5.896, 18.85], [0.82, 5.567, 22.007], [0.847, 9.954, 12.282], [7.406, 0.127, 20.098], [2.294, 2.067, 23.386], [9.702, 0.719, 16.465], [8.836, 3.815, 23.762], [8.797, 2.072, 21.798], [7.458, 7.605, 19.518], [10.058, 0.256, 20.193], [3.55, 2.074, 21.802], [10.084, 2.3, 17.944], [10.207, 3.816, 22.29], [0.683, 3.999, 18.268], [8.503, 1.6, 15.119], [3.353, 5.364, 19.746], [8.9, 1.804, 19.578], [6.072, 9.065, 21.998], [1.221, 7.619, 16.458], [9.693, 3.861, 20.028], [3.548, 9.064, 21.805], [3.585, 3.816, 23.76], [8.794, 5.565, 21.805], [2.293, 5.565, 23.39], [3.2, 9.513, 19.785], [5.76, 7.781, 16.678], [5.805, 7.023, 18.528], [2.293, 9.065, 23.389], [8.839, 9.193, 19.59], [8.836, 0.319, 23.752], [8.834, 7.316, 23.764], [7.542, 9.065, 23.386], [7.103, 2.453, 18.753], [10.21, 0.317, 22.285], [6.395, 3.815, 23.811], [3.545, 5.565, 21.804], [7.544, 2.067, 23.382], [3.584, 7.315, 23.758], [4.96, 0.317, 22.287], [6.397, 0.318, 23.811], [1.145, 3.815, 23.817], [6.136, 0.647, 18.632], [7.542, 5.565, 23.388], [3.608, 9.345, 15.905], [5.047, 2.889, 14.392], [1.147, 0.317, 23.812], [1.144, 7.318, 23.821], [6.394, 7.317, 23.814], [5.817, 3.479, 16.104], [4.769, 0.503, 20.224], [2.352, 0.767, 19.621], [4.956, 3.816, 22.286], [8.796, 9.062, 21.803], [1.047, 10.456, 16.7], [6.986, 5.267, 18.66], [0.822, 2.068, 21.998], [4.957, 7.314, 22.288], [4.667, 3.733, 20.166], [5.68, 3.747, 18.004], [1.795, 8.462, 19.055], [3.094, 2.215, 14.709], [1.778, 8.588, 11.206], [9.568, 2.19, 13.857], [1.816, 9.176, 15.852], [9.647, 7.542, 16.036], [9.675, 5.95, 15.074], [9.733, 8.938, 12.75], [2.255, 3.509, 19.557], [3.252, 0.418, 13.854], [10.312, 1.142, 12.706], [0.656, 7.328, 18.341], [9.7, 8.304, 17.903], [1.757, 9.635, 14.113], [5.937, 10.492, 16.721], [9.18, 3.77, 13.256], [3.484, 2.121, 19.838], [7.615, 7.824, 13.981], [1.742, 3.301, 15.04], [10.015, 7.312, 20.166], [4.485, 5.446, 18.096], [4.502, 2.065, 18.295], [0.371, 2.188, 15.144], [10.173, 5.2, 13.65]]}, "structure_after_r2SCAN": {"cell_angstrom": [10.5, 10.5, 29.0], "elements": "Si Si O O Si O O Si O Si Si Si O O O O Si Si O O O O Si O O O O O Si O Si O O O O O Si O Si O Si O O O O O O O O O Si O Si Si Si Si O Si O O O O O Si Si O O O O O O Si O Hf O Hf O O O O O O O O O Hf O Hf Hf O O O O O O Hf Hf O Hf Hf O O O O O O Hf Hf O Hf Hf Hf O O Hf O Hf O O Hf O Hf O O Hf Hf O Hf O O O O O O Hf O O O O Hf O Hf O O O Ge Ge Mg O O O Mg O Ge O O O O Ge O Ge O O O O Ge", "tags": "0110000100011010001011010101101001010110101110000001011100011110110101012221211111212112122112121111211222211121222122222222121122211122112211111111111111111111111111", "positions_angstrom": [[4.136, 7.156, 6.378], [6.088, 10.409, 12.848], [7.952, 2.436, 11.013], [8.192, 3.64, 8.696], [0.783, 10.255, 6.03], [3.46, 0.611, 9.062], [5.888, 6.121, 8.597], [4.162, 5.521, 12.524], [10.328, 5.417, 7.975], [1.398, 2.364, 6.524], [1.23, 7.497, 5.949], [6.561, 7.542, 12.707], [9.318, 9.435, 15.219], [1.045, 3.868, 6.1], [2.87, 2.752, 10.318], [9.166, 0.664, 8.895], [3.33, 0.616, 7.455], [4.938, 7.411, 8.993], [4.026, 4.496, 13.764], [4.761, 0.127, 6.915], [6.092, 2.972, 12.69], [7.55, 7.332, 11.425], [5.347, 4.935, 7.574], [2.811, 0.571, 11.872], [4.253, 4.158, 8.484], [5.614, 8.874, 12.637], [7.31, 9.97, 7.131], [1.526, 6.439, 9.791], [8.593, 9.186, 13.779], [4.71, 5.647, 6.259], [8.734, 3.57, 10.188], [0.608, 2.029, 7.904], [0.932, 1.259, 5.394], [1.041, 0.701, 10.149], [3.703, 7.352, 7.937], [4.357, 4.758, 11.105], [5.804, 9.42, 7.199], [5.525, 2.699, 10.065], [8.936, 6.556, 11.05], [8.168, 1.87, 6.75], [10.452, 1.585, 9.292], [9.794, 10.191, 6.626], [4.719, 9.28, 18.241], [6.076, 0.633, 11.415], [2.837, 6.44, 12.272], [0.265, 6.257, 5.506], [1.03, 7.616, 7.578], [5.348, 8.243, 6.131], [2.071, 10.156, 7.048], [5.714, 8.797, 8.703], [7.937, 3.423, 7.123], [10.224, 2.942, 10.134], [8.584, 0.428, 7.373], [2.656, 1.145, 10.375], [4.208, 3.623, 9.995], [2.516, 7.213, 10.851], [6.418, 3.913, 6.946], [10.377, 4.962, 6.413], [2.784, 7.264, 5.521], [4.098, 7.428, 10.366], [10.058, 6.351, 12.211], [8.505, 5.043, 10.721], [5.128, 0.737, 13.866], [0.256, 6.779, 8.744], [6.404, 2.21, 11.311], [7.61, 10.392, 13.367], [2.973, 2.084, 6.825], [9.55, 7.287, 9.702], [0.846, 8.879, 5.179], [1.286, 4.459, 13.654], [8.918, 4.305, 6.168], [5.009, 9.34, 16.576], [3.598, 0.474, 23.587], [10.218, 7.471, 22.123], [6.084, 2.222, 21.823], [8.712, 5.91, 19.481], [6.081, 5.721, 21.83], [4.546, 7.294, 19.953], [9.913, 5.824, 17.878], [8.464, 0.355, 17.864], [1.789, 4.04, 16.508], [5.544, 6.325, 12.878], [0.832, 9.22, 21.831], [1.654, 6.013, 18.733], [0.83, 5.722, 21.836], [0.825, 9.982, 12.182], [7.408, 0.291, 19.954], [2.305, 2.222, 23.215], [9.73, 0.795, 16.342], [8.846, 3.97, 23.592], [8.807, 2.227, 21.628], [7.475, 7.746, 19.364], [10.062, 0.407, 20.032], [3.56, 2.229, 21.631], [10.091, 2.42, 17.797], [10.217, 3.972, 22.12], [0.68, 4.131, 18.098], [8.51, 1.654, 15.018], [3.376, 5.528, 19.571], [8.9, 1.961, 19.418], [6.082, 9.221, 21.828], [1.235, 7.689, 16.376], [9.704, 4.014, 19.87], [3.558, 9.22, 21.634], [3.596, 3.971, 23.59], [8.804, 5.721, 21.635], [2.304, 5.72, 23.22], [3.233, 9.651, 19.614], [5.801, 7.928, 16.498], [5.825, 7.176, 18.346], [2.303, 9.22, 23.218], [8.834, 9.353, 19.43], [8.846, 0.474, 23.582], [8.845, 7.472, 23.593], [7.553, 9.22, 23.216], [7.115, 2.606, 18.606], [10.221, 0.472, 22.115], [6.405, 3.97, 23.641], [3.555, 5.721, 21.633], [7.554, 2.222, 23.212], [3.595, 7.471, 23.588], [4.97, 0.472, 22.117], [6.407, 0.474, 23.641], [1.155, 3.97, 23.647], [6.154, 0.801, 18.462], [7.552, 5.72, 23.218], [3.604, 9.45, 15.771], [5.041, 2.888, 14.323], [1.158, 0.473, 23.641], [1.155, 7.474, 23.651], [6.404, 7.472, 23.644], [5.863, 3.542, 15.986], [4.794, 0.628, 20.059], [2.371, 0.898, 19.473], [4.967, 3.971, 22.116], [8.807, 9.218, 21.633], [1.077, 10.538, 16.611], [7.016, 5.428, 18.471], [0.833, 2.223, 21.828], [4.967, 7.469, 22.117], [4.686, 3.907, 20.0], [5.712, 3.904, 17.853], [1.832, 8.572, 18.94], [3.092, 2.221, 14.645], [1.773, 8.597, 11.154], [9.568, 2.242, 13.749], [1.809, 9.244, 15.755], [9.653, 7.574, 15.936], [9.712, 5.946, 15.027], [9.706, 8.976, 12.642], [2.274, 3.654, 19.381], [3.239, 0.416, 13.799], [10.3, 1.177, 12.619], [0.661, 7.467, 18.229], [9.721, 8.467, 17.769], [1.714, 9.656, 14.022], [5.935, 10.644, 16.56], [9.154, 3.825, 13.181], [3.476, 2.27, 19.66], [7.628, 7.85, 13.928], [1.764, 3.349, 14.907], [10.04, 7.457, 20.004], [4.505, 5.606, 17.925], [4.508, 2.216, 18.141], [0.384, 2.24, 15.027], [10.173, 5.234, 13.572]]}, "run_times": ["melt and quench of 2 cells with the learned potential PET-MAD, 64 runs (166 atoms): 1,960 to 6,501 s each on 4 vCPUs (AMD EPYC, Intel Xeon).", "r²SCAN relaxation, 128 runs (166 atoms): 92 to 930 s each on 16 vCPUs (AMD EPYC, Intel Xeon).", "HSE06 single point, 4 runs (166 atoms): 463 to 975 s each on 16 vCPUs (AMD EPYC, Intel Xeon)."]}